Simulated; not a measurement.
{"formula": "MnCrTe3", "space_group": "R-3", "property": "Bader charges", "method": {"name": "r²SCAN+rVV10, with Bader's analysis of the density", "program": "our DFT code", "known_error": "In our tests on over 100 crystals, our DFT code's and VASP's mean charges of an element differed by 0.01 e in the median, and by about 0.3 e at most, in perchlorates, where our DFT code's match a calculation with all the electrons."}, "notes": ["A Bader charge is not an oxidation state: in a salt it's usually smaller, and in an alloy it also counts how the atoms share the space.", "Our own script averages the atoms' charges, and gives any maximum of the density on a bond between two like atoms of a non-metal or metalloid to those atoms.", "Electrons between the atoms, as in an electride, count as an atom's unless the density has a maximum there.", "The values leave out spin–orbit coupling.", "The remaining notes are on the crystal's structure and ground state.", "r²SCAN+rVV10 can give a metal moments that are too large, or that the real one lacks, and can choose the wrong order."], "values": {"mean_charges_e": {"Mn": 0.95, "Cr": 0.97, "Te": -0.64}, "mean_basin_volumes_Å3": {"Mn": 13.1, "Cr": 12.5, "Te": 34.4}}, "structure": {"cell": {"a": 6.963, "c": 18.394}, "sites": [["Mn", "6c", 0, 0, 0.1556], ["Cr", "6c", 0, 0, 0.3417], ["Te", "18f", 0.0039, 0.3181, 0.2512]], "relaxed_in": "r²SCAN+rVV10", "starting_structure": "a calculated one from the Alexandria database"}, "ground_state": {"method": "r²SCAN+rVV10", "program": "our DFT code", "energy_above_hull_meV_per_atom": 31, "magnetic_order": "ferromagnetic"}, "run_times": {"this_property": ["Our DFT code, r²SCAN+rVV10 single point with Bader charges (10 atoms, 7×7×7 k-mesh, spin-polarised): 41 s on 16 vCPUs (AMD EPYC)."]}}